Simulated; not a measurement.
{"formula": "BN", "space_group": "Fmm2", "property": "phonon-limited carrier mobility", "of": {"carriers": "electrons"}, "method": {"name": "An attempt at the iterated Boltzmann equation with all phonons and electron–phonon matrix elements in PBEsol at the structure given, dipoles and quadrupoles included, on bands that our own script fitted to HSE06's, without spin–orbit coupling", "program": "ABINIT 10.8.3, and our DFT code for HSE06's bands", "known_error": "In our tests it found imaginary phonons in several crystals that exist at 300 K, among them halides of silver and thallium, and cubic perovskites."}, "notes": ["The remaining notes are on the crystal's structure and ground state.", "The gap in r²SCAN+rVV10 is typically 20 to 30% too narrow, by our tests."], "caution": "Some of these results are doubtful; see the notes after them.", "values": {"drift_mobility_300K_cm2_per_V_s": null}, "structure": {"cell": {"a": 2.502, "b": 6.586, "c": 4.327}, "sites": [["B", "4a", 0, 0, 0], ["N", "4a", 0, 0, 0.3335]], "relaxed_in": "r²SCAN+rVV10", "starting_structure": "a calculated one from the Materials Project"}, "ground_state": {"method": "r²SCAN+rVV10", "program": "our DFT code", "energy_above_hull_meV_per_atom": 0, "magnetic_order": "none"}, "notes_on_the_results": {"notes": ["No value is given, since the crystal has imaginary phonons in PBEsol at this structure, which wasn't relaxed in PBEsol. The crystal may distort, or be held by its atoms' own motion, or PBEsol may be wrong at this structure.", "The run's numbers follow all the same, and may be far off. Its mobility at 300 K came out at 460 cm²/(V s) as a mean over directions, with 210 along a, 250 along b and 910 along c. The imaginary phonons, which reach about 4.9i meV, are left out of the scattering. Real phonons near zero energy scatter too strongly, since nothing here stiffens them as the atoms' own motion would at 300 K.", "The electrons lie in one valley at the zone-boundary point k = (0, 1, 1) in the cell's reciprocal vectors.", "Averaged over the electrons at 300 K, their conductivity mass is 0.46 mₑ as a mean over directions and their density-of-states mass 0.69 mₑ. The mobility and that conductivity mass imply that they lose their momentum every 120 fs.", "With PBEsol's gap widened by 1.30 eV to HSE06's, the electronic permittivity is 3.7 as a mean over directions. The highest phonon has 202 meV.", "With a third as many wavevectors for the carriers, the mobility is 15% higher, so a finer mesh would probably lower it further.", "The phonon that bends the layers is hard to interpolate, and its speed wasn't corrected, so the scattering by it may be wrong."]}, "run_times": {"this_property": ["ABINIT, PBEsol search for band valleys with its ground state (2 atoms): 77 s on 32 vCPUs (AMD EPYC).", "ABINIT, PBEsol DFPT electron–phonon coupling with its ground state and iterative Boltzmann mobilities, completed despite an imaginary phonon (2 atoms, 7×7×7 q-mesh, k-meshes up to 52×52×52 near the band edge): 30 min on 60 vCPUs (AMD EPYC)."]}}